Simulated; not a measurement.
{"formula": "Nd2MgIrO6", "space_group": "P2_1/c", "property": "orbital make-up of the electronic states", "method": {"name": "r²SCAN, with Löwdin's projections of the states", "program": "our DFT code", "known_error": "In our tests on 61 crystals, our DFT code and VASP agreed within 0.05 eV on a centre and 1 point on a share nine times in ten, but another choice of orbitals often changes a share by 10 to 60% of itself, and typically moves a centre by 0.1 eV, or by 0.3 for an early metal's d and 0.7 for a metal's p."}, "notes": ["Our DFT code projects the states on free atoms' orbitals, made orthogonal by Löwdin's method, and our own script averages over energy, so counts and shares are approximate.", "A shell's centre is the mean energy of the middle 80% of its filled states, over all its element's atoms, and its marks are the means around their 10% and 90% points. Its count includes its share of the bonds, so a formally empty shell has one too.", "What a shell has below the lowest energy that is counted, as in the 2s bands of N, O and F, is left out, so its count can be short.", "Energies are from the valence-band top, and states are counted down to −12 eV. A shell may have gaps between its marks, so its centre is a mean and needn't be a level. Weight in a distant band can pull a mark far out, and the centre too.", "The shares of the highest filled and the lowest empty state are means over any states that are degenerate with them. Those within 0.3 eV can differ, since a flatter band nearby can outweigh that state.", "The rest of the states lies in shells that aren't named, such as most elements' outer s, or in no orbital, as between the atoms. Most metals' empty p shells aren't projected on, so their neighbours' counts and shares take in part of that weight.", "The d shell of Nd is wide enough to take in part of the neighbours' states, so its weight in the filled states can be too high.", "These states are calculated without spin–orbit coupling, which would split Ir 5d.", "The remaining notes are on the crystal's structure and ground state.", "Nd is calculated as trivalent, with its 4f electrons held in the core, so their moment and levels are left out. Its PAW file is pslibrary's, regenerated with an added f projector that was set by agreement with VASP.", "The ground state's values with spin–orbit coupling are our DFT code's without it, plus the changes that VASP finds in r²SCAN, since our DFT code can't add it with our PAW files that hold 4f electrons in the core.", "The magnetic orders were compared without spin–orbit coupling, which is strong on Ir, and can change which is lowest.", "r²SCAN can choose the wrong magnetic order, or give one to a crystal that really has none."], "caution": "The crystal's structure or ground state is in some doubt; see the notes after the results.", "structure": {"cell": {"a": 5.465, "b": 5.721, "c": 9.516, "beta": 125.29}, "sites": [["Nd", "4e", 0.2665, 0.0611, 0.7483], ["Mg", "2a", 0, 0, 0], ["Ir", "2d", 0.5, 0, 0.5], ["O", "4e", 0.1592, 0.0251, 0.2527], ["O", "4e", 0.2504, 0.7052, 0.0511], ["O", "4e", 0.3548, 0.2088, 0.0485]], "relaxed_in": "r²SCAN", "starting_structure": "a calculated one from the Materials Project"}, "values": {"filled_shells": {"Nd 5d": {"electrons_per_atom": 1.2, "centre_eV": -4.26, "lower_mark_eV": -6.3, "upper_mark_eV": -1.9}, "Ir 5d": {"electrons_per_atom": 6.7, "centre_eV": -3.49, "lower_mark_eV": -6.5, "upper_mark_eV": -0.2}, "O 2p": {"electrons_per_atom": 5.0, "centre_eV": -3.82, "lower_mark_eV": -6.2, "upper_mark_eV": -1.9}}, "shares_within_0.3_eV_of_the_valence_band_top_percent": {"Ir 5d": 56, "O 2p": 38, "Nd 5d": 4, "the rest": 2}, "shares_within_0.3_eV_of_the_conduction_band_bottom_percent": {"Ir 5d": 61, "O 2p": 34, "Nd 5d": 3, "the rest": 2}, "shares_of_the_highest_filled_state_percent": {"Ir 5d": 57, "O 2p": 38, "Nd 5d": 4, "the rest": 2}, "shares_of_the_lowest_empty_state_percent": {"Ir 5d": 61, "O 2p": 32, "Nd 5d": 5, "the rest": 2}}, "ground_state": {"method": "r²SCAN", "program": "our DFT code", "energy_above_hull_meV_per_atom": 0, "magnetic_order_without_4f_moments": "antiferromagnetic", "kind_of_order_is_decided_in_this_method": false}, "notes_on_the_results": {"notes": ["The remaining notes are on the crystal's structure and ground state.", "The magnetic order is undecided, since the lowest states are too close to rank with confidence.", "The gap depends on the order: in r²SCAN and on the same k-points, another state, with a net moment of 1.0 μB per formula unit, has a gap that is 0.16 eV narrower.", "The ground state's band edges weren't searched for again with spin–orbit coupling, so its gap with that may be too wide.", "Without a U, the gap in r²SCAN of a compound with moments on an open d shell can be several times too narrow.", "Spin–orbit coupling takes the ground state's largest spin moment from 0.45 to 0.27 μB, as VASP has it in r²SCAN."]}, "run_times": {"this_property": ["Our DFT code, r²SCAN single point with density of states (40 atoms, 80 k-points, 490-point k-mesh for the density of states, spin-polarised): 6.9 min on 16 vCPUs (AMD EPYC)."]}}